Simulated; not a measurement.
{"property": "core-level binding energies and their shifts (XPS)", "surface": "bare β-Si₃N₄(0001)", "species": "SiHCl3 (trichlorosilane), adsorbed whole. Its Si is bonded to 1 N of the surface; 3 of its Cl are each bonded to 1 Si of the surface.", "structure_from": "r²SCAN+rVV10 in our DFT code relaxed it, after a search with a learned potential. It's the lowest structure found in which the adsorbate stays whole, but the search also met a lower product of a reaction. In that functional it lies at -3.24 eV from the clean slab and the free adsorbate.", "series": ["Core levels after adsorption of the chlorosilanes on bare β-Si₃N₄(0001), changing the number of Cl", "Core levels after adsorption of SiHCl3 on β-Si₃N₄(0001), changing how the surface is ended"], "slab": "The slab was cut from the bulk crystal, with five atomic planes. Its lowest layers are held at the bulk's places, and their cut bonds are capped with H. Its top was annealed with the learned potential PET-MAD-S 1.6, and r²SCAN+rVV10 then chose among several forms. Here its cell has 46 Si, 60 N, 19 H and 3 Cl in all, on 1.50 nm², which makes 0.67 of the added species per nm². This is the cleaved face, whose threefold Si and twofold N atoms have states in the gap. The crystal's own narrow channels run straight through the slab, to its held back. The clean face is metastable, as a rearranged form of a slab of 123 atoms lies about 1.5 eV lower in r²SCAN+rVV10.", "definition": "A binding energy is the energy that takes one electron out of that atom's core shell, with the other electrons relaxed and the nuclei held, as in the main line of an X-ray photoelectron spectrum (XPS). It counts from the clean face's vacuum level, with the substrate's own lines held where they are on the clean face, as spectra are aligned in practice. A measured spectrum counts from the sample's Fermi level, and so lies several eV lower, so it's the distances between the lines here, the substrate's included, that compare with one. A shift is this line less the other, so that a positive one is a higher binding energy. Its initial-state part is the change in the depth of the shell's Kohn–Sham level without a hole, and its final-state part is the rest, which is negative where the hole is better screened. Satellites, multiplets and vibrations are left out.", "method": "Plane-wave PAW DFT in VASP 6.6.1, in r²SCAN, HSE06 and PBEsol, all on that one structure, with a cutoff of 450 eV, real-space projectors, Gaussian smearing of 0.05 eV, the Γ point, and the Coulomb kernel cut off across the vacuum. The PAW files are Si_GW, N_GW, H and Cl_GW. Each energy is the difference of two self-consistent total energies, with and without the hole (ΔSCF). The hole is spherical and has no spin, and the rest of the core is frozen. The runs have no spin. The electron leaves the slab. Our own classical correction turns the thin slab, with a hole in every cell, into a thick solid with one hole. It treats the hole as a charge in a layered dielectric (after Komsa and Pasquarello, Phys. Rev. Lett. 110, 095505, 2013), whose permittivity is the slab's own answer to a field in r²SCAN. With a hole the bands' fillings are held, with few or no empty bands, so VASP's warnings of too few bands and of their order are expected. The energy is minimised until a step gains under 3 meV, or for at most 16 steps (twice, if those still gain over 30), in PBEsol from the ground state's orbitals, and then in each other functional from the last one's. That aims at the state which grows out of the ground state, though where the hole pulls an empty level down, electrons can drift into it. Charges are Bader's, from critic2, and count the hole's own. They're only a rough guide to a shift, since a hole makes its atom's basin swell, and the border between two atoms of one element moves easily. So a species' gain of Bader electrons overstates what the hole draws from the slab, most of all where its atom is bonded to the surface. A bond here is a distance within about 0.4 Å of the sum of two covalent radii.", "scale": "The calculation gives only differences, so each functional is made to match one measured line of each element, which no shift depends on: Si 2p3/2 at 107.1 eV in SiH4 gas (our estimate from the 107.3 eV that Ozaki et al., 2016 give for Si 2p, which we take for the doublet's centre); Cl 2p3/2 at 207.39 eV in HCl gas (as given by Beach, 1985); N 1s at 405.52 eV in NH3 gas (as given by Jana and Herbert, 2023).", "known_errors": "Our lab check was on OH, water and small molecules on oxides, half of them on TiO₂. r²SCAN missed 14 measured shifts between two lines of one element in one sample by 0.30 eV on average, or 11% of their mean size (HSE06 by 0.31 eV and PBEsol by 0.29 eV), and by 1.1 at most, and had the right sign in 14 of the 14 of 0.2 eV or more. It missed 4 distances between lines of unlike elements by 0.34 eV on average, or 0.16% (HSE06 by 0.26 eV and PBEsol by 0.53 eV), and by 0.5 at most. That met our own marks. It had no case like this one, with such a species on this sort of substrate, so these values' errors may be larger. On the molecules by which we chose the PAW files, r²SCAN's shifts differed on average from those of all-electron PySCF, whose whole core relaxes, by 0.18 eV for Si (7%; 6 molecules; 0.11 eV in the final-state part alone), 0.09 eV for Cl (3%; 7 molecules; 0.03 eV in the final-state part alone) and 0.04 eV for N (1%; 8 molecules; 0.02 eV in the final-state part alone). In tests on a few insulators and semiconductors, a line moved by 0.03 eV on average and 0.16 at most with the holes twice as far apart, at the same coverage (21 holes, in PBEsol); by 0.03 eV on average and 0.10 at most with a thicker slab (9 holes, in PBEsol); by 0.01 eV on average and 0.08 at most with a finer k-mesh (15 holes, in PBEsol); by 0.03 eV on average and 0.13 at most with a cutoff of 600 eV and exact projectors (9 holes, in r²SCAN). Between our thin slabs of one compound, the distance of the substrate's own lines from each other varies by up to about 0.4 eV (0.7 in SrTiO₃). No shift of a surface species from a free molecule was checked against measurements, and such a one also has the error of the face's vacuum level. The lines are for this coverage, and include the field of the species in the other cells. In three PBEsol tests outside metals, a quarter of the coverage moved a line by 0.14 to 0.37 eV, or 14 to 27% of the species' change to the vacuum level. A line also depends on its structure: bonds 0.02 Å shorter moved one molecule's Hf 4f by 0.22 eV.", "substrate": {"about": "Its own lines are of a hole on one atom near the clean slab's middle, which is only 3 Å under its outermost atoms, moved by their initial-state shifts to the mean of that element's atoms there.", "binding_energy_eV": {"Si 2p3/2": {"r²SCAN": 106.81, "HSE06": 106.81, "PBEsol": 106.73}, "N 1s": {"r²SCAN": 402.64, "HSE06": 402.66, "PBEsol": 402.81}}, "standard_deviation_of_those_atoms'_levels_in_r²SCAN_eV": {"Si": 0.15, "N": 0.25}, "electronic_permittivity_in_the_slab's_middle_in_r²SCAN": 4.3, "change_of_the_vacuum_level_from_the_clean_face's_in_r²SCAN_eV": -0.67}, "lines": [{"line": "Si 2p3/2", "atom": "Si1", "which_is": "Si in SiHCl3, bonded to H and 3 Cl, and to N of the surface", "atoms_like_it_with_itself": 1, "bond_lengths_ang": {"H": [1.47], "Cl": [2.22, 2.27, 2.34], "surface N": [1.7]}, "height_over_the_clean_face's_outermost_heavy_atom_ang": 1.4, "doubt": "Its energy was slow to settle, probably as electrons drifted into a level that the hole pulls down. So every functional's value may include some or all of that transfer, and a measured line may be split, or lie higher. ", "binding_energy_eV": {"r²SCAN": 109.4, "HSE06": 109.62, "PBEsol": 109.15}, "shifts": [{"from": "the substrate's own line", "eV": {"r²SCAN": 2.59, "HSE06": 2.81, "PBEsol": 2.42}, "initial-state_part_in_r²SCAN_eV": 2.77, "final-state_part_in_r²SCAN_eV": -0.18}, {"from": "free SiHCl3's Si bonded to H and 3 Cl", "eV": {"r²SCAN": -0.14, "HSE06": 0.01, "PBEsol": -0.23}, "initial-state_part_in_r²SCAN_eV": 1.56, "final-state_part_in_r²SCAN_eV": -1.7}], "in_r²SCAN": {"bader_charge_without_and_with_the_hole_e": [2.78, 2.05], "species'_gain_of_bader_electrons_with_the_hole": 0.57, "correction_for_the_hole's_images_already_included_eV": 2.0}}, {"line": "Cl 2p3/2", "atom": "Cl2", "which_is": "Cl in SiHCl3, bonded to Si, and to Si of the surface", "atoms_like_it_with_itself": 1, "bond_lengths_ang": {"Si": [2.34], "surface Si": [2.24]}, "height_over_the_clean_face's_outermost_heavy_atom_ang": 1.5, "binding_energy_eV": {"r²SCAN": 206.0, "HSE06": 205.97, "PBEsol": 205.96}, "shifts": [{"from": "free SiHCl3's Cl bonded to Si", "eV": {"r²SCAN": -0.61, "HSE06": -0.63, "PBEsol": -0.63}, "initial-state_part_in_r²SCAN_eV": 1.22, "final-state_part_in_r²SCAN_eV": -1.83}], "in_r²SCAN": {"bader_charge_without_and_with_the_hole_e": [-0.73, -0.04], "species'_gain_of_bader_electrons_with_the_hole": 0.25, "correction_for_the_hole's_images_already_included_eV": 2.03}}, {"line": "Cl 2p3/2", "atom": "Cl3", "which_is": "Cl in SiHCl3, bonded to Si, and to Si of the surface", "atoms_like_it_with_itself": 2, "bond_lengths_ang": {"Si": [2.22], "surface Si": [2.25]}, "height_over_the_clean_face's_outermost_heavy_atom_ang": 1.5, "binding_energy_eV": {"r²SCAN": 206.61, "HSE06": 206.59, "PBEsol": 206.53}, "shifts": [{"from": "free SiHCl3's Cl bonded to Si", "eV": {"r²SCAN": 0.01, "HSE06": -0.01, "PBEsol": -0.06}, "initial-state_part_in_r²SCAN_eV": 1.74, "final-state_part_in_r²SCAN_eV": -1.73}], "in_r²SCAN": {"bader_charge_without_and_with_the_hole_e": [-0.76, -0.06], "species'_gain_of_bader_electrons_with_the_hole": 0.25, "range_of_the_like_atoms'_initial-state_shifts_from_this_one_eV": [0.0, 0.26], "correction_for_the_hole's_images_already_included_eV": 2.05}}, {"line": "Si 2p3/2", "atom": "Si4", "which_is": "surface Si bonded to 3 N, and to Cl of the species", "atoms_like_it_with_itself": 2, "bond_lengths_ang": {"N": [1.61, 1.73, 1.77], "species Cl": [2.24]}, "height_over_the_clean_face's_outermost_heavy_atom_ang": -0.3, "binding_energy_eV": {"r²SCAN": 107.07, "HSE06": 107.13, "PBEsol": 106.97}, "shifts": [{"from": "the substrate's own line", "eV": {"r²SCAN": 0.26, "HSE06": 0.31, "PBEsol": 0.24}, "initial-state_part_in_r²SCAN_eV": 0.28, "final-state_part_in_r²SCAN_eV": -0.02}], "in_r²SCAN": {"bader_charge_without_and_with_the_hole_e": [2.99, 2.8], "range_of_the_like_atoms'_initial-state_shifts_from_this_one_eV": [0.0, 0.23], "correction_for_the_hole's_images_already_included_eV": 1.88}}, {"line": "Si 2p3/2", "atom": "Si5", "which_is": "surface Si bonded to 3 N, and to Cl of the species", "atoms_like_it_with_itself": 1, "bond_lengths_ang": {"N": [1.68, 1.71, 1.73], "species Cl": [2.21]}, "height_over_the_clean_face's_outermost_heavy_atom_ang": -0.4, "binding_energy_eV": {"r²SCAN": 108.34, "HSE06": 108.43, "PBEsol": 108.16}, "shifts": [{"from": "the substrate's own line", "eV": {"r²SCAN": 1.53, "HSE06": 1.62, "PBEsol": 1.44}, "initial-state_part_in_r²SCAN_eV": 1.61, "final-state_part_in_r²SCAN_eV": -0.08}], "in_r²SCAN": {"bader_charge_without_and_with_the_hole_e": [3.01, 2.79], "correction_for_the_hole's_images_already_included_eV": 1.88}}, {"line": "N 1s", "atom": "N6", "which_is": "surface N bonded to 2 Si, and to Si of the species", "atoms_like_it_with_itself": 1, "bond_lengths_ang": {"Si": [1.73, 1.77], "species Si": [1.7]}, "height_over_the_clean_face's_outermost_heavy_atom_ang": -0.3, "binding_energy_eV": {"r²SCAN": 403.88, "HSE06": 403.94, "PBEsol": 403.99}, "shifts": [{"from": "the substrate's own line", "eV": {"r²SCAN": 1.24, "HSE06": 1.28, "PBEsol": 1.18}, "initial-state_part_in_r²SCAN_eV": 1.16, "final-state_part_in_r²SCAN_eV": 0.08}], "in_r²SCAN": {"bader_charge_without_and_with_the_hole_e": [-2.27, -1.72], "correction_for_the_hole's_images_already_included_eV": 1.92}}], "agreement_of_the_functionals": {"shifts_whose_sign_they_agree_on": 5, "shifts_whose_sign_they_disagree_on": 0, "other_shifts_within_0.1_eV_of_zero_in_one_or_more": 2, "their_mean_span": "0.15 eV, or 17% of the shifts' mean size"}, "clean_face's_top_atoms'_binding_energies_in_r²SCAN_eV": ["N bonded to 3 Si, 0.0 Å deep: 404.16", "Si bonded to 3 N, 0.5 Å deep: 107.24", "N bonded to 2 Si, 0.2 Å deep: 401.74", "Si bonded to 4 N, 1.6 Å deep: 106.64", "N bonded to 3 Si, 1.7 Å deep: 402.12", "N bonded to 3 Si, 1.7 Å deep: 402.98"], "structure": {"about": "In Å, with z along the outward normal. The atoms with lines are numbered, and the rest of the species and the slab's nearest atoms follow.", "cell_ang": [[13.158, 0.0, 0.0], [-6.579, 11.395, 0.0], [0.0, 0.0, 21.0]], "atoms": ["Si1 0.00 0.00 0.00", "Cl2 0.45 2.30 0.09", "Cl3 -1.75 -1.35 0.13", "Si4 1.68 2.74 -1.73", "Si5 1.99 -0.27 -1.78", "N6 0.26 -0.15 -1.67", "H -0.22 0.20 1.44", "Cl 1.99 -1.07 0.28", "N 2.54 4.10 -1.63", "N 2.41 -1.17 -3.12", "N 2.66 1.28 -1.53", "N 0.64 2.56 -3.10", "Si -0.79 -0.13 -3.10", "Si -2.22 -2.53 -1.73", "Si 4.32 1.25 -1.92", "Si 1.92 -0.35 -4.59", "Si 3.08 4.83 -3.02", "N -1.79 1.24 -3.04", "Si 1.58 2.64 -4.57", "N -1.80 -1.53 -3.09", "N 0.19 -0.19 -4.55", "N -3.97 -2.58 -1.44", "N -1.60 3.64 -1.66", "N 5.01 -0.17 -1.65", "Si 3.10 -2.79 -3.05", "Si -1.09 2.84 -3.05", "N -1.47 -3.95 -1.64", "N 2.61 -3.57 -1.64", "N 2.61 1.23 -4.56", "N 2.58 4.05 -4.56", "N -4.01 0.26 -1.63", "N 4.78 2.27 -3.16"]}, "run_times": ["the ground state of a slab in VASP, in PBEsol and then r²SCAN and then HSE06, with its answer to a field (128 atoms): 1,020 s on 16 vCPUs (AMD EPYC).", "a core hole of a slab in VASP, in PBEsol and then r²SCAN and then HSE06, 6 runs (128 atoms): 771 to 1,254 s each on 16 vCPUs (AMD EPYC, Intel Xeon)."]}